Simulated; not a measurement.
{"formula": "In3AlSb4", "space_group": "P-43m", "property": "barrier to an ion's migration", "of": {"ion": "Al", "charge": 3, "mechanism": "vacancy", "path": "the easiest"}, "method": {"name": "HSE06 in a supercell, on paths from nudged elastic bands in the learned potential PET-MAD", "program": "The DFT code, with UPET 0.3.1 and ASE 3.30 for the paths", "known_error": "In our tests on 21 barriers of charged defects in insulators, nearly all of them vacancies, HSE06 missed the measured one by 0.16 eV on average and was too low in 17, where r²SCAN missed by 0.13 eV; none of those had a charge of over 2, for which supercells err more."}, "notes": ["The barrier is the least energy, above the lowest form of one isolated vacancy, at which the hops that were found join into an endless path. The energy to make the vacancy, its binding to other defects, and zero-point motion are left out.", "The potential's own values and the size corrections come from structures that the learned potential PET-MAD relaxed and DFT didn't. The potential was trained on r²SCAN, and has no notion of charge.", "Each energy has its own size correction, for the strain between the defect and its periodic copies, which the potential finds in a cell of 256 atoms. By a sum over point charges, the charge's interaction with its copies makes the barrier too high by about 4.3 eV divided by the static permittivity, which wasn't calculated.", "HSE06 samples the supercell's whole zone with a mesh of 4 k-points.", "The search follows a limited number of forms and hops, and can miss a lower path.", "Fixed settings of the search for hops, unless a run says otherwise: BFGS relaxes the defect's forms to 0.015 eV/Å or for 150 steps, whichever comes first. A band starts with 5 to 9 images between its ends, and has springs of 1 eV/Å² and the improved tangent. FIRE moves it to 0.3 eV/Å or for 25 steps, and then, with its top image climbing and looser limits for the others, to 0.04 eV/Å or for 80 steps. A band that passes a resting place is split there. A top image that hasn't settled is then moved on its own, by BFGS. A hop is given up if its ends relax to other places, if over 0.12 eV/Å is left on its top image, or if an atom jumps over 2.2 Å between images. In a larger cell BFGS relaxes each form and saddle to 0.01 eV/Å or for 110 steps, with a saddle kept from moving along its band. Any band still running 120 minutes into the search is stopped, and so is any relaxation at 180 minutes.", "Fixed settings of DFT's correction of a hop: it takes up to 10 quasi-Newton steps, which start from the potential's force constants and move no atom over 0.2 Å. They end once the next is predicted to change the energy by under 0.02 eV, or 0.06 after the last that is allowed, and that change is added. A saddle whose first forces reach 0.15 eV/Å (rms) is also tested by a step off it, if any step is left. HSE06 takes its own such steps after the semilocal functional's, from that one's geometry and force constants wherever it has settled the cell.", "The values leave out spin–orbit coupling.", "The remaining notes are on the crystal's structure and ground state.", "Without spin–orbit coupling, a narrow gap in r²SCAN+rVV10 of a compound of Sb, Te, Hg or Tl can be too wide as well as too narrow.", "With spin–orbit coupling a gap in r²SCAN+rVV10 is usually too narrow, so it needn't be nearer the real one than the gap without."], "caution": "Some of these results are doubtful; see the notes after them.", "values": {"barrier_by_its_own_sites_alone_eV": 2.52, "path_crosses_the_crystal": "in all three directions", "hops_calculated_in_DFT": [{"between": "two Al sites", "length_Å": 6.43, "direction": "along ⟨100⟩", "saddle_above_the_lowest_form_eV": 2.52}], "neighbours_of_the_moving_ion": {"at_the_limiting_saddle": "3 Sb at 2.62 to 2.83 Å and 4 In at 3.29 to 3.60 Å", "nearest_other_atom_there": "Sb at 3.31 Å", "nearest_Sb_there_had_they_not_moved": "2.39 to 3.08 Å", "nearest_Sb_when_it_is_on_its_lattice_site": "4 at 2.69 Å"}, "size_correction_in_the_barrier_eV": -0.2, "by_the_learned_potential_alone": {"barrier_by_its_own_sites_alone_eV": 2.38, "energies_along_the_limiting_hop_without_size_correction_eV": [0.0, 0.3, 1.88, 2.58, 2.5, 2.48, 2.5, 2.57, 1.86, 0.3, 0.0], "limiting_hop_bows_by_Å": 0.4}}, "structure": {"cell": {"a": 6.427}, "sites": [["In", "3c", 0, 0.5, 0.5], ["Al", "1a", 0, 0, 0], ["Sb", "4e", 0.2415, 0.2415, 0.2415]], "relaxed_in": "r²SCAN+rVV10", "starting_structure": "an ordered model of a disordered alloy, made by putting other elements into a structure from the Materials Project or the Crystallography Open Database and relaxing it with the learned potential PET-OMat"}, "ground_state": {"method": "r²SCAN+rVV10", "program": "dft", "energy_above_hull_meV_per_atom": 6, "magnetic_order": "none"}, "notes_on_the_results": {"notes": ["Only hops between Al's own sites were tried, and the limiting one is 6.43 Å long, while In has like sites 4.54 Å from them. A path by way of those is probably lower, so this needn't be Al's real barrier. In three zinc-blende alloys, an ion's barrier by such long hops was 1.7 to 2.3 times that by short ones, at a composition where it had most of the sites.", "The supercell has 64 atoms and repeats every 12.9 Å, with the crystal's lattice held. The vacancy is made by removing Al³⁺, against a uniform background charge, so no polaron goes with it. A real vacancy may take a lower charge than that. The lattice is r²SCAN+rVV10's, and HSE06's own could give another barrier. Nothing is added to HSE06 for the dispersion forces that the ground state's method has. The potential has no notion of charge, so its own energies may be those of another charge.", "In the potential, and before any correction for the cell's size, the limiting hop has a resting place on the way, 0.10 eV below the saddle.", "For comparison, r²SCAN+rVV10 by the DFT code puts the limiting saddle 2.38 eV above the same form of the vacancy, with the same correction for the cell's size, where HSE06 has 2.52.", "On the vacancy and the saddle as r²SCAN+rVV10 had relaxed them, HSE06 found forces of 0.02 and 0.03 eV/Å (rms), so small that the gain from relaxing was only estimated.", "In the supercell the potential has 2.58 eV for the saddle that limits its own easiest path, and on the same structures, with no atom moved, a second potential, PET-OMat, has 2.23 eV.", "The remaining notes are on the crystal's structure and ground state.", "Another structure of this formula, one built by analogy with a form of In₃GaSb₄, in space group I-42m, lies 5 meV per atom below the crystal."]}, "run_times": {"this_property": ["HSE06 single point (8 atoms, 32 k-points): 13 s on 16 vCPUs (AMD EPYC).", "HSE06 single point, 2 runs (63 atoms, 4 k-points, charged cell): 52 to 96 s each on 32 vCPUs (AMD EPYC).", "r²SCAN+rVV10 single point, 3 runs: from 8 s (8 atoms, 32 k-points) to 45 s (63 atoms, 4 k-points, charged cell) on 4 vCPUs, summing to 86 s.", "r²SCAN+rVV10 single point, 2 runs (63 atoms, 4 k-points, charged cell): 15 to 19 s each on 16 vCPUs (AMD EPYC).", "The learned potential PET-MAD, relaxations and nudged elastic bands for a vacancy's hops (63 atoms, at least 2 paths, minima and saddles relaxed again with 255 atoms): 3.2 min on 16 vCPUs (Intel Xeon).", "The learned potential PET-MAD, finite-difference Hessian to precondition DFT's steps, 2 runs (63 atoms): 42 to 50 s each on 4 vCPUs (Intel Xeon).", "Together these used 2.6 vCPU-hours."]}}